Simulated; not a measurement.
{"material": "8 layers of H-MoTe₂, stacked as AbA BcB CaC AbA BcB CaC AbA BcB", "series": ["8 layers of H-MoTe₂: the stacking changes", "H-MoTe₂ in rhombohedral (ABC) stacking: the number of layers changes"], "method": "Plane-wave PAW DFT in VASP, with static nuclei and a dipole correction, for a free-standing stack. It's relaxed in r²SCAN+rVV10 at 380 eV and 12×12 k-points, and again in each of rev-vdW-DF2, optB86b-vdW and LDA, on that method's own lattice. The lattice is the lone layer's. HSE06-D3(BJ) gives single points on the r²SCAN+rVV10 structures, at 350 eV and 6×6 k-points. Levels are generalised Kohn–Sham ones, on the mesh and the lines of symmetry, or for HSE06 on its mesh and at the main method's edges and valleys. Spin–orbit coupling is left out unless it's named, and starts with spin were tried in r²SCAN+rVV10. Each layer's type of structure is assumed, and it may never have been made in that form. The stacking is chosen, and keeps its threefold symmetry. It needn't be the lowest. The FFT grids are set by hand, so that compared runs share them, and VASP warns wherever one is under its accurate size.", "definitions": "A stacking's letters are its planes' sites from the bottom, with capitals for the anions and a space between layers. Two layers are parallel if the sites run the same way from the first plane of each to its second. The binding energy is against the layers alone on the same lattice, per area of one interface, and a spacing is between the facing planes of atoms. The potential's step is the electrostatic potential in the vacuum above less that below, and so is positive where the dipole points up. An electron's vacuum level is that much higher below than above. The polarisation is the dipole per area, which is ε₀ times the step. The moved electrons are those that cross the middle of a gap as the layers are put together.", "known_errors": ["Against measurements, r²SCAN+rVV10's mean absolute error, as a share of their mean, is 16% for the steps of BN's and four dichalcogenides' parallel stacks of 2 to 6 layers (chiefly Wang et al., arXiv:2108.07659, and Cao et al., arXiv:2407.20303; 14 values, mostly too low; 18% in changes between like cases, with 13 of 16 the right way; mark met); 0.3% for hexagonal layers' lattice constants, against their bulk crystals' (11 values, mostly too high; 2.2% in changes between like cases, with 53 of 53 the right way; mark met); 1.6% for the distances between layers' middles, against their bulk crystals' (13 values, mostly too high; 3.4% in changes between like cases, with 67 of 67 the right way; mark met). The marks are our own, and were set beforehand.", "r²SCAN+rVV10's steps are 10% off measured ones in bilayers and 20% in thicker stacks, for BN and dichalcogenides. It puts MoS₂'s above those of WS₂, MoSe₂ and WSe₂, where the one study of all four puts it lowest.", "The LDA has no long-range dispersion. Its binding energies in an early sample of bilayers differ from r²SCAN+rVV10's by 34% (144 cases, mostly below, and 50% at worst).", "Band edges and gaps weren't checked against measurements. These methods' gaps, HSE06's included, are usually under a free layer's quasiparticle gap."], "layers": [{"layer": "H-MoTe₂", "structure": "trigonal prismatic (H)", "r²SCAN+rVV10": {"own_lattice_constant_A": 3.536, "strain_percent": 0.0, "size_of_its_own_step_V": 0.0}}], "each_layer_against_the_one_below": ["parallel", "parallel", "parallel", "parallel", "parallel", "parallel", "parallel"], "lattice_constant_A": {"r²SCAN+rVV10": 3.536, "LDA": 3.465}, "spacings_from_the_bottom_A": {"r²SCAN+rVV10": [3.572, 3.563, 3.56, 3.56, 3.561, 3.565, 3.575], "LDA": [3.332, 3.336, 3.335, 3.335, 3.335, 3.336, 3.333]}, "potential's_step_mV": {"r²SCAN+rVV10": -367.0, "LDA": -489.3, "HSE06-D3(BJ)": -367.0}, "methods_agree_on_its_sign": "yes", "polarisation_pC_per_m": {"r²SCAN+rVV10": -3.249, "LDA": -4.332, "HSE06-D3(BJ)": -3.249}, "rise_of_the_mean_potential_at_the_atoms_from_each_layer_to_the_next_mV": {"r²SCAN+rVV10": [-44.3, -52.5, -52.9, -52.9, -53.0, -52.7, -56.5], "LDA": [-54.8, -69.9, -70.0, -70.0, -70.0, -70.0, -79.8], "HSE06": [-42.8, -52.5, -52.9, -52.9, -53.0, -52.8, -58.3]}, "electrons_moved_up_across_each_gap_1e12_per_cm2": {"r²SCAN+rVV10": [1.43, 1.56, 1.57, 1.57, 1.57, 1.56, 1.62]}, "gap_eV": {"r²SCAN+rVV10": 0.795, "LDA": 0.471, "HSE06": 1.122}, "valence_and_conduction_edges_against_the_vacuum_above_eV": {"r²SCAN+rVV10": [-5.064, -4.27], "LDA": [-5.075, -4.604], "HSE06": [-5.209, -4.088]}, "their_places": {"r²SCAN+rVV10": ["Γ, with 0%, 0%, 0%, 0%, 3%, 22%, 52% and 22% on the layers from the bottom", "0.60 of the way from Γ to K, with 28%, 40%, 22%, 7%, 2%, 0%, 0% and 0% on the layers from the bottom"], "HSE06": ["K, with 0%, 0%, 0%, 0%, 0%, 0%, 1% and 99% on the layers from the bottom", "0.60 of the way from Γ to K, with 27%, 40%, 23%, 8%, 2%, 0%, 0% and 0% on the layers from the bottom"]}, "r²SCAN+rVV10_structure": {"cell_A": [[3.0624, -1.7681, 0.0], [3.0624, 1.7681, 0.0], [0.0, 0.0, 66.0]], "fractional_positions": {"Te": "0.0000 0.0000 0.0930; 0.0000 0.0000 0.1475; 0.3333 0.3333 0.2016; 0.3333 0.3333 0.2561; 0.6667 0.6667 0.3101; 0.6667 0.6667 0.3646; 0.0000 0.0000 0.4185; 0.0000 0.0000 0.4730; 0.3333 0.3333 0.5270; 0.3333 0.3333 0.5815; 0.6667 0.6667 0.6354; 0.6667 0.6667 0.6899; 0.0000 0.0000 0.7439; 0.0000 0.0000 0.7984; 0.3333 0.3333 0.8526; 0.3333 0.3333 0.9071", "Mo": "0.3333 0.3333 0.1202; 0.6667 0.6667 0.2288; 0.0000 0.0000 0.3373; 0.3333 0.3333 0.4457; 0.6667 0.6667 0.5542; 0.0000 0.0000 0.6626; 0.3333 0.3333 0.7712; 0.6667 0.6667 0.8798"}}, "run_times": ["r²SCAN+rVV10 relaxation in VASP, 3 runs (3 atoms): 48 to 322 s each on 8 vCPUs (AMD EPYC, Intel Xeon).", "r²SCAN+rVV10 relaxation in VASP (24 atoms): 1,671 s on 32 vCPUs (AMD EPYC).", "r²SCAN+rVV10 single point and bands in VASP (24 atoms): 1,517 s on 32 vCPUs (AMD EPYC).", "rev-vdW-DF2 relaxation in VASP, 2 runs (3 atoms): 74 to 191 s each on 8 vCPUs (AMD EPYC).", "rev-vdW-DF2 relaxation in VASP (24 atoms): 724 s on 32 vCPUs (AMD EPYC).", "rev-vdW-DF2 single point and bands in VASP (24 atoms): 487 s on 32 vCPUs (AMD EPYC).", "rev-vdW-DF2 single point and bands with spin–orbit coupling in VASP (24 atoms): 3,282 s on 32 vCPUs (AMD EPYC).", "optB86b-vdW relaxation in VASP, 2 runs (3 atoms): 81 to 190 s each on 8 vCPUs (AMD EPYC).", "optB86b-vdW relaxation in VASP (24 atoms): 1,302 s on 32 vCPUs (AMD EPYC).", "optB86b-vdW single point and bands in VASP (24 atoms): 548 s on 32 vCPUs (AMD EPYC).", "LDA relaxation in VASP, 2 runs (3 atoms): 40 to 127 s each on 8 vCPUs (AMD EPYC).", "LDA relaxation in VASP (24 atoms): 1,266 s on 32 vCPUs (AMD EPYC).", "LDA single point and bands in VASP (24 atoms): 301 s on 32 vCPUs (AMD EPYC).", "r²SCAN+rVV10 single points with spin in VASP (24 atoms): 2,223 s on 32 vCPUs (AMD EPYC).", "r²SCAN+rVV10 single points of the layers, together and alone, in VASP (24 atoms): 895 s on 32 vCPUs (AMD EPYC).", "HSE06-D3(BJ) single point in VASP (24 atoms): 8,356 s on 32 vCPUs (AMD EPYC)."]}